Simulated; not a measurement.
{"formula": "Ni3GeSe2S2", "space_group": "C2", "property": "lattice thermal conductivity", "of": {"temperature_K": 300}, "method": {"name": "the phonons' Boltzmann equation by relaxation times, with three-phonon and isotope scattering but none by electrons or spins, and wave-like tunnelling between branches, on forces from r²SCAN", "program": "The DFT code and phono3py 4.13, with our own scripts for the force constants", "known_error": "In our tests near 300 K, some in PBEsol, crystals that were too anharmonic for this method or had imaginary modes came out at 0.3 to 4 times the measured value."}, "notes": ["Se and S are ordered here on sites with like surroundings, over which a real sample may mix them at random. The conductivity is the ordered model's. Scattering by disorder is left out, so the disordered alloy's may be several times lower, above all where it mixes unlike masses.", "The forces are those of the antiferromagnetic state that was calculated, at 0 K. Heat that the spins carry is left out, and so is their scattering of phonons. That scattering would lower the lattice's part, above all where the spins are disordered. In our test at 300 K, MnF₂, MnO and MnTe, and NiO and Fe₂O₃ with a U, came out at 0.7 to 1.4 times their measured conductivities, but Cr₂O₃ at 3.4 times.", "Wavevectors q are in the reciprocal axes of the conventional cell.", "The remaining notes are on the crystal's structure and ground state.", "r²SCAN's large moments can open a gap in a chalcogenide or pnictide of Fe, Co or Ni that is really a metal, as FeSe is, though a real gap may also be over twice as wide.", "r²SCAN can choose the wrong magnetic order, or give one to a crystal that really has none."], "caution": "Some of these results are doubtful; see the notes after them.", "values": {"conductivity_W_per_m_K": null}, "structure": {"cell": {"a": 11.891, "b": 5.171, "c": 5.372, "beta": 115.61}, "sites": [["Ni", "2a", 0, 0, 0], ["Ni", "4c", 0.2483, 0.4447, 0.2158], ["Ge", "2b", 0, 0.4591, 0.5], ["Se", "4c", 0.1311, 0.7249, 0.3631], ["S", "4c", 0.1257, 0.2086, 0.8657]], "relaxed_in": "r²SCAN", "starting_structure": "a calculated one from the Open Quantum Materials Database"}, "ground_state": {"method": "r²SCAN", "program": "dft", "energy_above_hull_meV_per_atom": 84, "magnetic_order": "antiferromagnetic"}, "notes_on_the_results": {"notes": ["The conductivity isn't settled, since the fitted force constants give imaginary phonons, among them a long sound wave of 11i cm⁻¹ at q = (1/6, 0, 1/12) (in the Brillouin zone of C2), moving the atoms mostly along b, with 40% of its kinetic energy on Ni (25% on Ni2 and 15% on Ni1), 28% on Se, 17% on Ge and 15% on S, which may be the fit's error or a real instability.", "With the imaginary modes simply left out, phono3py gives 1.3 W/(m K) at 300 K, as a mean over directions, with principal values from 1.1 to 1.5. That is by relaxation times and tunnelling, and without four-phonon scattering. It may be far off, and counts as no value. In our test in DFT, five real crystals with modes of up to 110i cm⁻¹ came out at 0.3 to 1.9 times their measured conductivities.", "As calculated, the crystal has no gap, or one of under 0.1 eV. Heat that electrons carry, which is most of a good metal's, is left out, and so is their scattering of phonons. An element's sites are numbered in the order in which the structure lists them.", "A separate calculation of its harmonic spectrum, by frozen waves, found no imaginary mode at its own wavevectors."]}, "run_times": {"this_property": ["Drawing of randomly displaced supercells: 2 s on 4 vCPUs (Intel Xeon).", "r²SCAN single point, 90 runs (spin-polarised): from 41 s (48 atoms, 16 k-points) to 7.7 min (80 atoms, 18 k-points) on 16 vCPUs, summing to 3.8 h.", "phono3py, harmonic phonons, after a fit of force constants to given forces (8 atoms, 1,430 q-points): 69 s on 16 vCPUs (AMD EPYC).", "phono3py, phonon Boltzmann transport by relaxation times with three-phonon scattering, after a fit of force constants to given forces (8 atoms, 1,430 q-points): 4.1 min on 16 vCPUs (AMD EPYC).", "Together these used 62 vCPU-hours."]}}